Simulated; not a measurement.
{"formula": "K2PtC2", "space_group": "P-3m1", "property": "relaxed structure and formation energy", "method": {"name": "r²SCAN", "program": "our DFT code", "known_error": "On alloys and other crystals with few anions or none in our tests, it missed measured formation enthalpies by 0.05 eV per atom and volumes by 1.5% on average."}, "notes": ["A learned potential took the relaxation's first steps, and DFT finished it. No distortion of lower symmetry was looked for, except any that an order of spins or orbitals brings, so the crystal may be unstable against one.", "The values with spin–orbit coupling rest on a further run, with no atom moved. All the others leave it out. In our tests on six compounds, our DFT code and VASP differed by 0.01 eV per atom on average in the coupling's effect on the formation energy.", "The hull is built from a list of measured and predicted phases of these elements, in the same method. Most of those were relaxed by a learned potential and then loosely by DFT, which in a few left the potential's cell as it was.", "In our tests the cohesive energies of 22 transition metals missed by 0.4 eV per atom on average, and a compound carries its elements' errors in proportion.", "The formation energy is relative to bcc K, fcc Pt and graphite.", "Our list of phases has no other structure of this formula, so none was compared.", "In an intermetallic compound, boride, carbide or silicide of a transition metal, the gap in r²SCAN can be too wide as well as too narrow.", "With spin–orbit coupling a gap in r²SCAN is usually too narrow, so it needn't be nearer the real one than the gap without."], "values": {"formation_energy_eV_per_atom": -0.181, "energy_above_hull_meV_per_atom": 0, "cohesive_energy_eV_per_atom": 4.7, "band_gap_eV": 1.08, "gap_is_direct": false, "least_direct_gap_eV": 1.11, "density_g_per_cm3": 4.16, "volume_Å3_per_atom": 23.72, "magnetic_order": "none", "formation_energy_with_spin_orbit_eV_per_atom": -0.158, "band_gap_with_spin_orbit_eV": 0.75, "least_direct_gap_with_spin_orbit_eV": 0.79, "dimensions_of_bonding": 3, "is_polar": false, "nearest_neighbours_Å": {"C–C": 1.27, "Pt–C": 1.97, "K–C": 3.01}, "neighbours": {"K": "3 C at 3.01 Å [KC₃, with angles of 117°; 3 more C at 3.46 Å]", "Pt": "2 C at 1.97 Å (180° apart)", "C": "1 C at 1.27 Å, 1 Pt at 1.97 Å (C–C–Pt 180°) and 3 K at 3.01 Å"}, "shortest_distances_of_other_pairs_Å": {"K–Pt": 3.3, "K–K": 3.75}, "lowest_mixture_of_other_formulas": [{"formula": "KC8", "space_group": "Fddd", "share_of_atoms": 0.45, "formation_energy_eV_per_atom": -0.052, "structure_is_from": "the Materials Project"}, {"formula": "K7Pt12", "space_group": "P-1", "share_of_atoms": 0.317, "formation_energy_eV_per_atom": -0.321, "structure_is_from": "our own calculations"}, {"formula": "K", "share_of_atoms": 0.233}], "energy_above_that_mixture_meV_per_atom": -56}, "structure": {"cell": {"a": 5.131, "c": 5.202}, "sites": [["K", "2d", "1/3", "2/3", 0.2783], ["Pt", "1a", 0, 0, 0], ["C", "2c", 0, 0, 0.3783]], "relaxed_in": "r²SCAN", "before_relaxation": {"source": "a calculated one from the Materials Project", "space_group": "P-3m1", "cell": {"a": 5.138, "c": 5.195}, "sites": [["K", "2d", "1/3", "2/3", 0.2782], ["Pt", "1a", 0, 0, 0], ["C", "2c", 0, 0, 0.3779]]}}, "measured": ["The measured highest Raman-active phonon that isn't an LO mode is 1840 cm⁻¹, by Raman spectroscopy (quoted by Krüger, thesis, 2023)."], "notes_on_the_results": {"notes": ["The relaxed crystal is itself among the listed phases, one from the Materials Project, and the Materials Project or the COD lists a sample in its space group.", "No moments survive from a start with parallel spins.", "The band gap is indirect, from A to L. The least direct gap lies at L."]}, "run_times": {"relaxation_and_ground_state": ["Our DFT code, r²SCAN single point, 3 runs (5 atoms): from 2 s (4×4×4 k-mesh) to 8 s (5×5×5 k-mesh, spin-polarised) on 4 vCPUs (AMD EPYC), summing to 13 s.", "Our DFT code, r²SCAN relaxation, 2 runs (5 atoms): 9 s (5×5×5 k-mesh, 6 steps) and 11 s (448 k-points, 4 steps) on 4 vCPUs (AMD EPYC).", "Our DFT code, r²SCAN single point with band energies, 3 runs (5 atoms, 5×5×5 k-mesh): from 3 s (bands at 76 k-points) to 5 s (bands at 44 k-points) on 4 vCPUs, summing to 11 s.", "Our DFT code, r²SCAN+SOC single point with band energies (5 atoms, 4×4×4 k-mesh, bands at 9 k-points): 8 s on 4 vCPUs (AMD EPYC).", "Our DFT code, r²SCAN+SOC single point with band energies (5 atoms, 4×4×4 k-mesh, with a search for the band edges): 10 s on 16 vCPUs (AMD EPYC).", "Together these used 6.1 vCPU-minutes."]}}